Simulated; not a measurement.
{"film": "amorphous In–Ga–Zn oxide (In:Ga:Zn = 5:1:6)", "defect": "two H in an oxygen vacancy", "method": "Plane-wave PAW DFT in VASP 6.6.1, with the potentials In_d, Ga_d_GW, Zn, O and H, at 450 eV, in a periodic amorphous cell of about 72 metal atoms, made self-consistent at the one k-point (¼, ¼, ¼). Each run begins with a rough one in PBEsol, which in a charged cell gives a BRMIX warning, as it starts from neutral atoms. Every run is a single point at a structure that r²SCAN relaxed in our DFT code, in a cell that a learned potential had quenched. A defect's structure is a minimum from a search about one site. It needn't be the lowest there, nor its charge the stable one. The cell has one defect for about 100 O, and a uniform background cancels any charge. Its O are matched to the perfect film's by the least movement, which also names any vacant site, and a distance from the defect is from the nearest of that site and its H. r²SCAN and LAK are meta-GGAs, and HSE06 is a screened hybrid. A hyperfine coupling, as ESR or ENDOR sees it, is between the cell's one unpaired electron and a nucleus, with the atoms at rest, scalar relativity and no spin–orbit coupling. It has an isotropic (Fermi contact) part and a dipolar one, and its principal values include both. The core's polarisation is included for O, and left out for the metals. The nuclear g-factors are 5.586 for ¹H, −0.758 for ¹⁷O, 1.231 for ¹¹⁵In, 1.344 for ⁶⁹Ga and 0.350 for ⁶⁷Zn, from PySCF's table. An atom's spin is that within its own sphere, so the atoms' spins add up to less than one, and H's small sphere holds only about 37% of a neutral H atom's. The spread is the share of the atoms over which the spin lies, by the participation ratio of their spins' sizes. The pattern's standard deviation is that in field of all the ESR lines together, resolved splittings included, from the couplings of all the cell's In, Ga and H, taken as those isotopes, over all directions, at a g of 2 and in a much greater field. It isn't one line's width, and where one nucleus gives most of it, ESR may see separate lines. In, Ga and Zn count as bonded to O within 2.65, 2.35 and 2.5 Å, and to H within 2.45, 2.2 and 2.25, and H to O within 1.3.", "film's_making": "The film is modelled by 7 cubic, periodic and stoichiometric cells of 162 atoms, with no surface and no hydrogen of their own. A learned potential cooled each from a melt, at 10 K/ps from 1,900 to 700 K, at no pressure. 1 more of this film's cells was dropped for beginning to crystallise. r²SCAN relaxed the cells to zero pressure, though a cube keeps a shear stress of about 1 GPa, and aged them: it put a vacancy (neutral, and +2) or a proton at each O, or a hydride beside each metal atom, relaxed, undid that and relaxed again, and kept any form that was over 0.04 eV lower with no O–O or metal–metal bond. A wider search can still find lower ones. A sputtered or ALD film isn't made so, and its structure may differ.", "known_errors": "Such a form is almost never the stable one, and many sites have none. Of about 2,100, 99% lay over the mean of the two neighbouring charges in HSE06, and a neutral H atom by 1.7 to 3.2 eV. In eight small radicals in r²SCAN, each element's largest principal values were on average within 3% of those of PySCF with all electrons. In another, whose spin lies in a p orbital of O, r²SCAN's isotropic part there was 50% too large, and HSE06's 4%. At a Zn with spin in its d shell, the core's term that is left out can exceed the isotropic coupling. In six defects' cells in r²SCAN, four k-points moved the largest isotropic coupling by at most 3%, though in three the gap closed, so a larger cell, which wasn't tried, might not hold the electron so. LAK's and HSE06's values are at r²SCAN's structure, and would differ at their own. No second code has repeated a film.", "lab_check": "Against the largest principal values at ten nuclei, of interstitial Zn in ZnSe, H in CaF₂, muonium in MgO and the radicals ZnH, GaO and InO, HSE06's median miss was 5%, with eight within 30%, which passes our bars of 15% and three quarters. r²SCAN's was 5%, and LAK's 6%. But the only Ga and In among them, in GaO and InO, were 46 and 68% too small in HSE06, 30 and 44% in r²SCAN, and 10 and 12% in LAK. We found no measured coupling of a vacancy, or in a film.", "series": "Hyperfine couplings: pairs of H in oxygen vacancies in amorphous In–Ga–Zn oxide (In:Ga:Zn = 5:1:6)", "cell": {"name": "cell 5, site 76", "atoms_with_no_defect": "In30 Ga6 Zn36 O90", "side_Å": 12.78, "film's_density_g/cm³": 6.14}, "charge": "+1", "hydrogen_is": "two H on metals", "metals_about_the_vacant_site_in_the_perfect_film": "Zn4", "about_this_form": ["This form is a minimum in r²SCAN, but not in HSE06. Relaxing it in HSE06 in our DFT code led to another structure, with a move of 2.2 Å and a formation energy about 2.1 eV lower, whose highest electron lies in the conduction band. All values here, HSE06's included, are at r²SCAN's structure."], "electrons": "one fewer than O²⁻, OH⁻, H⁻ and H₂ need, as with a neutral H atom or a hole on O", "energy_over_the_mean_of_the_two_neighbouring_charges'_forms_in_HSE06_in_dft,_which_is_positive_if_this_form_is_never_the_stable_one_eV": 2.63, "spin's_spread": {"r²SCAN": 0.063, "LAK": 0.065, "HSE06": 0.049}, "atom_with_the_most_spin_in_its_sphere": {"r²SCAN": "H 161", "LAK": "H 161", "HSE06": "H 161"}, "nuclei,_which_are_any_H_and_the_atoms_with_the_most_spin_or_contact_density": [{"nucleus": "¹H of atom 161", "neighbours_(and_how_many_O_each_metal_has)": "Zn at 1.75 Å (3 O), Zn at 1.89 Å (3 O); nearest O at 2.49 and 2.60 Å; H at 1.96 Å", "spin_in_s,_p_and_d": {"r²SCAN": "0.176 0.000 0.000", "LAK": "0.177 0.000 0.000", "HSE06": "0.201 0.000 0.000"}, "isotropic_coupling_MHz": {"r²SCAN": 686, "LAK": 681, "HSE06": 767}, "principal_values_MHz": {"r²SCAN": [684, 685, 690], "LAK": [678, 680, 685], "HSE06": [764, 766, 771]}}, {"nucleus": "¹H of atom 162", "neighbours_(and_how_many_O_each_metal_has)": "Zn at 1.71 Å (3 O), Zn at 1.85 Å (3 O), Zn at 1.96 Å (4 O); nearest O at 2.57 and 2.59 Å; H at 1.96 Å", "spin_in_s,_p_and_d": {"r²SCAN": "0.100 0.000 0.000", "LAK": "0.101 0.000 0.000", "HSE06": "0.111 0.000 0.000"}, "isotropic_coupling_MHz": {"r²SCAN": 392, "LAK": 393, "HSE06": 427}, "principal_values_MHz": {"r²SCAN": [390, 393, 394], "LAK": [392, 394, 395], "HSE06": [425, 428, 428]}}, {"nucleus": "¹⁷O of atom 152", "neighbours_(and_how_many_O_each_metal_has)": "Ga at 1.88 Å (5 O), Zn at 2.00 Å (4 O), In at 2.12 Å (6 O)", "from_the_defect_Å": 2.57, "in_the_perfect_film": "Ga at 1.84 Å (4 O), Zn at 2.01 Å (4 O), In at 2.15 Å (6 O)", "moved_from_there_Å": 0.21, "spin_in_s,_p_and_d": {"r²SCAN": "0.002 0.061 0.000", "LAK": "0.002 0.062 0.000", "HSE06": "0.002 0.055 0.000"}, "isotropic_coupling_MHz": {"r²SCAN": -15.9, "HSE06": -12.9}, "principal_values_MHz": {"r²SCAN": [-4.3, -4.4, -39.1], "LAK": [-7.1, -7.3, -40.6], "HSE06": [-2.1, -2.2, -34.3]}}, {"nucleus": "⁶⁷Zn of atom 54", "neighbours": "O at 1.95, 1.96 and 1.97 Å; H at 1.75 and 1.85 Å; nearest metal Zn at 3.01 Å", "from_the_defect_Å": 1.75, "in_the_perfect_film": "O at 1.92, 1.93, 1.96 and 1.99 Å; nearest metal Zn at 3.02 Å", "moved_from_there_Å": 0.17, "spin_in_s,_p_and_d": {"r²SCAN": "-0.011 -0.005 0.067", "LAK": "-0.011 -0.008 0.071", "HSE06": "-0.011 -0.004 0.060"}, "isotropic_coupling_MHz": {"r²SCAN": -47.8, "LAK": -47.0, "HSE06": -49.4}, "principal_values_MHz": {"r²SCAN": [-32.3, -53.9, -57.3], "LAK": [-30.5, -53.6, -56.8], "HSE06": [-34.4, -55.0, -58.9]}}, {"nucleus": "⁶⁷Zn of atom 65", "neighbours": "O at 1.92, 1.98 and 1.99 Å; H at 1.71 Å; nearest metal Zn at 3.01 Å", "from_the_defect_Å": 1.71, "in_the_perfect_film": "O at 1.91, 1.95, 1.99 and 2.04 Å; nearest metal In at 3.04 Å", "moved_from_there_Å": 0.09, "spin_in_s,_p_and_d": {"r²SCAN": "0.004 0.013 0.021", "LAK": "0.004 0.013 0.022", "HSE06": "0.004 0.014 0.017"}, "isotropic_coupling_MHz": {"r²SCAN": 17.2, "LAK": 16.3, "HSE06": 17.4}, "principal_values_MHz": {"r²SCAN": [11.9, 12.9, 26.7], "LAK": [10.9, 12.1, 26.1], "HSE06": [12.4, 13.1, 26.8]}}, {"nucleus": "¹⁷O of atom 115", "neighbours_(and_how_many_O_each_metal_has)": "Ga at 1.84 Å (4 O), Zn at 1.95 Å (3 O), In at 2.10 Å (5 O)", "from_the_defect_Å": 2.49, "in_the_perfect_film": "Ga at 1.83 Å (4 O), Zn at 1.92 Å (4 O), In at 2.09 Å (5 O)", "moved_from_there_Å": 0.05, "spin_in_s,_p_and_d": {"r²SCAN": "0.002 0.030 0.000", "LAK": "0.002 0.030 0.000", "HSE06": "0.002 0.031 0.000"}, "isotropic_coupling_MHz": {"r²SCAN": -13.7, "LAK": -14.5, "HSE06": -13.9}, "principal_values_MHz": {"r²SCAN": [-7.5, -7.6, -26.0], "LAK": [-8.6, -8.7, -26.1], "HSE06": [-7.4, -7.4, -26.9]}}, {"nucleus": "⁶⁷Zn of atom 51", "neighbours": "O at 1.98, 2.02 and 2.05 Å; H at 1.89 Å; nearest metal Zn at 2.82 Å", "from_the_defect_Å": 1.89, "in_the_perfect_film": "O at 1.94, 2.02, 2.07 and 2.15 Å; nearest metal Zn at 2.81 Å", "moved_from_there_Å": 0.15, "spin_in_s,_p_and_d": {"r²SCAN": "-0.002 0.009 0.018", "LAK": "-0.002 0.009 0.017", "HSE06": "-0.002 0.010 0.016"}, "isotropic_coupling_MHz": {"r²SCAN": -9.9, "LAK": -8.1, "HSE06": -9.8}, "principal_values_MHz": {"r²SCAN": [-2.0, -13.0, -14.7], "LAK": [-0.1, -11.4, -13.0], "HSE06": [-1.7, -13.0, -14.7]}}, {"nucleus": "⁶⁷Zn of atom 37", "neighbours": "O at 1.99, 1.99, 2.00 and 2.05 Å; H at 1.96 Å; nearest metal Ga at 2.77 Å", "from_the_defect_Å": 1.96, "in_the_perfect_film": "O at 1.95, 1.98, 2.00 and 2.01 Å; nearest metal Ga at 2.97 Å", "moved_from_there_Å": 0.14, "spin_in_s,_p_and_d": {"r²SCAN": "-0.002 0.002 0.023", "LAK": "-0.002 0.001 0.024", "HSE06": "-0.002 0.003 0.017"}, "isotropic_coupling_MHz": {"r²SCAN": -10.8, "LAK": -10.7, "HSE06": -10.9}, "principal_values_MHz": {"r²SCAN": [-6.8, -9.1, -16.6], "LAK": [-6.7, -8.9, -16.6], "HSE06": [-6.5, -10.6, -15.5]}}], "ESR_pattern's_standard_deviation_mT": {"whole": {"r²SCAN": 14.4, "LAK": 14.4, "HSE06": 15.9}, "without_the_nucleus_that_adds_most": {"r²SCAN": 7.5, "LAK": 7.6, "HSE06": 8.1}}, "run_times": ["r²SCAN single point with spin, and hyperfine couplings, in VASP (163 atoms): 1,931 s on 16 vCPUs (AMD EPYC).", "LAK single point with spin, and hyperfine couplings, in VASP (163 atoms): 2,191 s on 16 vCPUs (AMD EPYC).", "HSE06 single point with spin, and hyperfine couplings, in VASP (163 atoms): 3,208 s on 32 vCPUs (Intel Xeon)."]}